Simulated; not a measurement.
{"formula": "Sc4SnBiN2", "space_group": "P-6m2", "property": "electric field gradients and quadrupole couplings", "method": {"name": "r²SCAN", "program": "dft", "known_error": "In our tests on 74 crystals, 83 quadrupole couplings of various elements lay typically 10% from the measured ones, and within 25% four times in five, though small ones can be far off."}, "notes": ["The gradients are for atoms at rest. Vzz is the tensor's principal value of largest size. A coupling is the size of eQVzz/h, for the isotope's tabulated quadrupole moment Q (Stone, IAEA, INDC(NDS)-0833, 2021, and for Bi arXiv:2503.19488). A site's number counts its element's sites in the structure's order. The gradients are calculated with harder PAW data than usual, which can change the gradients at elements other than Bi by about a tenth.", "Spin–orbit coupling is left out, which can move the gradients at and beside Sn and Bi. In our tests it moved some heavy elements' by next to nothing, and Bi's in Bi₂Se₃ by over half."], "caution": "Some of these results are doubtful; see the notes after them.", "structure": {"cell": {"a": 3.342, "c": 14.329}, "sites": [["Sc", "2g", 0, 0, 0.3296], ["Sc", "2h", "1/3", "2/3", 0.1676], ["Sn", "1a", 0, 0, 0], ["Bi", "1d", "1/3", "2/3", 0.5], ["N", "2i", "2/3", "1/3", 0.2506]], "relaxed_in": "r²SCAN", "starting_structure": "a calculated one from the Open Quantum Materials Database"}, "values": {"sites": {"Sc1": {"Vzz_1e21_V_per_m2": 1.63, "asymmetry": 0.0, "isotope": "45Sc", "quadrupole_coupling_size_MHz": 8.66, "highest_NQR_line_MHz": 1.85}, "Sc2": {"Vzz_1e21_V_per_m2": 1.14, "asymmetry": 0.0, "isotope": "45Sc", "quadrupole_coupling_size_MHz": 6.04, "highest_NQR_line_MHz": 1.3}, "Sn": {"Vzz_1e21_V_per_m2": -37.4, "asymmetry": 0.0}, "Bi": {"Vzz_1e21_V_per_m2": -66.9, "asymmetry": 0.0, "Vzz_axis": "along c", "isotope": "209Bi", "quadrupole_coupling_size_MHz": 683, "highest_NQR_line_MHz": 114}, "N": {"Vzz_1e21_V_per_m2": 0.12, "asymmetry": 0.0, "isotope": "14N", "quadrupole_coupling_size_MHz": 0.059, "highest_NQR_line_MHz": 0.044}}}, "ground_state": {"method": "r²SCAN", "program": "dft", "energy_above_hull_meV_per_atom": 137, "magnetic_order": "none"}, "notes_on_the_results": {"notes": ["By Löwdin's projections, Bi's p orbital along the axis of Vzz holds 1.44 electrons, and the two across it 1.09 each on average. These counts move charge from anions to cations, so they compare only between sites with like neighbours, and to about 0.03 electron. In our tests such counts followed large changes of a gradient, but not always those of about 10%.", "At Sc1, Sc2, Sn and N, a coarser mesh of k-points may change the gradient by up to a quarter, or by 0.04 × 10²¹ V/m² where it is small."]}, "run_times": {"this_property": ["r²SCAN single point with electric field gradients (8 atoms, 3,456 k-points, 800 eV cutoff): 57 s on 16 vCPUs (Intel Xeon).", "r²SCAN single point with electric field gradients (8 atoms, 1,805 k-points, 800 eV cutoff): 2.0 min on 4 vCPUs (Intel Xeon).", "r²SCAN single point (8 atoms, 900 k-points): 42 s on 4 vCPUs (Intel Xeon).", "Together these used 26 vCPU-minutes."]}}